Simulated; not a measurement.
{"formula": "Mn3IrGe", "space_group": "P2_13", "property": "dilute substitutional solute", "of": {"solute": "Mo"}, "method": {"name": "r²SCAN supercell, relaxed in a fixed cell and corrected for its strain", "program": "dft", "known_error": "In pure non-magnetic metals, plain r²SCAN missed 22 measured heats of solution by 0.13 eV on average and up to 0.5, 32 changes of volume by 0.6 Å³ and up to 3.8, with transition metals' the worst, and 18 bindings with a vacancy by 0.07 eV and up to 0.2, and all three heats at saturation were 0.3 to 0.7 eV too high; no compound was checked; no magnet was checked in this functional."}, "notes": ["One atom of Mo took the place of one of Mn or Ir or Ge in a ferrimagnetic supercell of 60 atoms that repeats every 9.3 Å, and the atoms were relaxed in the fixed cell. Each of five unlike sites was calculated.", "The values leave out spin–orbit coupling.", "The remaining notes are on the crystal's structure and ground state.", "A non-collinear magnetic order, of which none was calculated, may be lower.", "r²SCAN can give a metal moments that are too large, or that the real one lacks, and can choose the wrong order.", "r²SCAN's large moments on Mn made several metals' volumes over 5% too large in our tests."], "caution": "The crystal's structure or ground state is in some doubt; see the notes after the results.", "values": {"replaces": "Mn", "heat_of_solution_from_its_element_eV": 0.51, "chemical_potential_of_the_replaced_atom_for_that_heat_from_its_element_eV": -0.2, "heat_of_solution_at_saturation_eV": 0.64, "change_of_volume_Å3_per_solute_atom": 0.9, "solute_moment_μB": 0.2}, "structure": {"cell": {"a": 6.638}, "sites": [["Mn", "12b", 0.0472, 0.1314, 0.7937], ["Ir", "4a", 0.5642, 0.5642, 0.5642], ["Ge", "4a", 0.1891, 0.1891, 0.1891]], "relaxed_in": "r²SCAN", "starting_structure": "a calculated one from the Materials Project"}, "ground_state": {"method": "r²SCAN", "program": "dft", "energy_above_hull_meV_per_atom": 0, "magnetic_order": "ferrimagnetic", "kind_of_order_is_decided_in_this_method": false}, "notes_on_the_results": {"notes": ["Its heat of solution on Mn is 0.51 eV, counted from bcc Mo (space group Im-3m). That is for the growth of the host that favours the solute most, with a chemical potential, counted from the element at 0 K, of −0.20 eV for Mn, in equilibrium with solid MnIrGe (structure by analogy). The heat would be 0.51 eV on Mn, 0.62 eV on Mn, 1.05 eV on Ir and 1.10 eV on Ge, in the growth that favours each. So those differences needn't be site preferences. The Mo prefers the site of Mn to that of Ir by 0.58 eV where the host is grown poorest in Mn, and the site of Mn to that of Ir by 0.53 eV where it is poorest in Ir or Ge. At saturation the heat on Mn is 0.64 eV, with chemical potentials, counted from the elements at 0 K, of −0.14 eV for Mo and −0.20 eV for Mn, in equilibrium with solid Mn₃Ir (structure by analogy), solid MnIrGe (structure by analogy) and solid Mo₃Ge from the Materials Project. That heat depends on how stable solid Mn₃Ir and solid MnIrGe really are, for which only a predicted structure was used. The higher the heat at saturation, the less dissolves.", "With the Mo on Mn, relaxing moves the nearest atoms: 3 Ge by 0.02 Å inwards on average; 6 Mn by up to 0.11 Å inwards; 3 Ir by 0.06 Å outwards on average. The Mo ends 0.04 Å off the site, and as nearest neighbours has 3 Ge at 2.61 to 2.83 Å, 6 Mn at 2.68 to 2.86 Å and 3 Ir at 2.78 to 2.90 Å. By the cell's stress and the host's bulk modulus, each atom of Mo would swell the crystal by 0.9 Å³, or 6% of a mean atom's volume. The Mo has a moment of 0.16 μB, along the host's. It changes the crystal's net moment by −2.22 μB.", "On Mn the Mo would change the volume by +0.5 Å³, has a moment of 0.29 μB against the host's, and has 3 Ge at 2.62 to 2.81 Å, 6 Mn at 2.69 to 2.83 Å and 3 Ir at 2.69 to 2.94 Å. On Mn it would change the volume by +0.8 Å³, has a moment of 1.12 μB against the host's, and has 3 Ge at 2.68 to 2.89 Å, 6 Mn at 2.73 to 2.76 Å and 3 Ir at 2.75 to 2.84 Å. On Ir it would change the volume by +3.5 Å³, has next to no moment, and has 3 Ge at 2.49 to 2.53 Å and 9 Mn at 2.64 to 2.90 Å. On Ge it would change the volume by +4.5 Å³, has a moment of 0.54 μB against the host's, and has 3 Ir at 2.53 Å and 9 Mn at 2.55 to 2.87 Å.", "No site between the atoms was calculated. Each cell was relaxed again after the Mo had been pushed 0.3 Å off its place, so that no symmetry could hold it. That gained no more than 0.02 eV. A lower form may still have been missed. Zero-point motion and the entropy of vibrations are left out.", "The remaining notes are on the crystal's structure and ground state.", "The magnetic order is undecided, since the lowest states are too close to rank with confidence.", "In its magnetic order, a distortion strains the crystal by up to 1.6% and shifts atoms by up to 0.07 Å, which is averaged out in the structure that is given."]}, "run_times": {"this_property": ["Choice of a supercell: 2 s on 16 vCPUs (AMD EPYC).", "r²SCAN single point, 18 runs (spin-polarised): from 97 s (60 atoms, 3×3×3 k-mesh) to 27 min (60 atoms, 168 k-points) on 16 vCPUs, summing to 2.4 h.", "r²SCAN relaxation in a fixed cell, 15 runs (60 atoms, 3×3×3 k-mesh, spin-polarised): from 2.6 min (5 steps) to 14 min (6 steps) on 16 vCPUs, summing to 90 min.", "Together these used 63 vCPU-hours.", "Its runs, timed or not, include those on the perfect crystal, but not any shared ones behind its elements' energies and its competing phases."]}}